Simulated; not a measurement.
{"formula": "Rh2Al", "space_group": "Cmcm", "property": "orbital make-up of the electronic states", "method": {"name": "r²SCAN, with Löwdin's projections of the states", "program": "our DFT code", "known_error": "In our tests on 61 crystals, our DFT code and VASP agreed within 0.05 eV on a centre and 1 point on a share nine times in ten, but another choice of orbitals often changes a share by 10 to 60% of itself, and typically moves a centre by 0.1 eV, or by 0.3 for an early metal's d and 0.7 for a metal's p."}, "notes": ["Our DFT code projects the states on free atoms' orbitals, made orthogonal by Löwdin's method, and our own script averages over energy, so counts and shares are approximate.", "A shell's centre is the mean energy of the middle 80% of its filled states, over all its element's atoms, and its marks are the means around their 10% and 90% points. Its count includes its share of the bonds, so a formally empty shell has one too.", "Energies are from the Fermi level, and states are counted down to −12 eV, or −17 for Al 3p. A shell may have gaps between its marks, so its centre is a mean and needn't be a level. Weight in a distant band can pull a mark far out, and the centre too.", "Densities of states are of both spins, and are converged to about 5%, except beside narrow peaks and in dips. Those at the Fermi level are averaged over about 0.1 eV, so beside a steep edge they take in its tail.", "The rest of the states lies in shells that aren't named, such as most elements' outer s, or in no orbital, as between the atoms. Most metals' empty p shells aren't projected on, so their neighbours' counts and shares take in part of that weight."], "values": {"filled_shells": {"Rh 4d": {"electrons_per_atom": 8.3, "centre_eV": -2.85, "lower_mark_eV": -5.1, "upper_mark_eV": -0.8}, "Al 3p": {"electrons_per_atom": 2.0, "centre_eV": -4.26, "lower_mark_eV": -7.3, "upper_mark_eV": -1.3}}, "states_at_the_fermi_level_per_eV_per_atom": 0.66, "mean_states_per_eV_per_atom_in_ranges_from_the_fermi_level": {"−1.5 to 0 eV": 0.91, "−0.3 to 0 eV": 0.72, "0 to 0.3 eV": 0.73, "0 to 1.5 eV": 0.49}, "shares_at_the_fermi_level_percent": {"Rh 4d": 89, "Al 3p": 6, "the rest": 5}, "states_at_the_fermi_level_per_eV_per_atom_of_its_element": {"Rh 4d": 0.89, "Al 3p": 0.11}}, "structure": {"cell": {"a": 2.902, "b": 13.033, "c": 4.283}, "sites": [["Rh", "4c", 0, 0.0832, 0.25], ["Rh", "4c", 0, 0.7717, 0.25], ["Al", "4c", 0, 0.4255, 0.25]], "relaxed_in": "r²SCAN", "starting_structure": "a calculated one from the Alexandria database"}, "ground_state": {"method": "r²SCAN", "program": "our DFT code", "energy_above_hull_meV_per_atom": 78, "magnetic_order": "none"}, "notes_on_the_results": {"notes": ["Within 1.5 eV of the Fermi level the density of states, per eV and atom and averaged over about 0.1 eV, is highest (1.12) at −1.35 eV. Within 1.5 eV of the Fermi level it is lowest (0.32) at +1.25 eV.", "The remaining notes are on the crystal's structure and ground state.", "Another structure of this formula, one from OQMD in space group Pnma, lies 16 meV per atom below the crystal."]}, "run_times": {"this_property": ["Our DFT code, r²SCAN single point with density of states (6 atoms, 1,352 k-points, 7,935-point k-mesh for the density of states): 22 s on 16 vCPUs (AMD EPYC)."]}}